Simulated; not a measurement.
{"formula": "AgBiOF2", "space_group": "Cmcm", "property": "relaxed structure and formation energy", "method": {"name": "r²SCAN", "program": "dft", "known_error": "On oxides and halides in our tests, it missed measured formation enthalpies by 0.07 eV per atom and volumes by 1% on average. Its competing phases and elements may have used any of our builds. Put on one zero, their energies agreed within 0.13 meV per atom in nine of ten, but about one magnetic run in fifty ended in another state."}, "notes": ["A learned potential took the relaxation's first steps, and DFT finished it. No distortion of lower symmetry was looked for, except any that an order of spins or orbitals brings, so the crystal may be unstable against one.", "The values with spin–orbit coupling rest on a further run, with no atom moved. All the others leave it out. In our tests on four compounds of Pb, formation energies lay 0.12 eV per atom below measured enthalpies on average without the coupling, and 0.03 below with it.", "The hull is built from a list of measured and predicted phases of these elements, in the same method. Most of those were relaxed by a learned potential and then loosely by DFT, which in a few left the potential's cell as it was.", "In our tests the cohesive energies of 22 transition metals missed by 0.4 eV per atom on average, and a compound carries its elements' errors in proportion.", "Without spin–orbit coupling, which lowers free atoms of Tl, Pb, Bi and Po, the cohesive energy is too high.", "The formation energy is relative to fcc Ag, rhombohedral Bi, O₂ molecules and F₂ molecules.", "Our list of phases has no other structure of this formula, so none was compared.", "r²SCAN puts Cu's and Ag's filled d levels too high, so such a compound's gap is typically 1 to 2 eV too narrow, and can close.", "With spin–orbit coupling a gap in r²SCAN is usually too narrow, so it needn't be nearer the real one than the gap without."], "structure": {"cell": {"a": 3.524, "b": 12.057, "c": 7.267}, "sites": [["Ag", "4a", 0, 0, 0], ["Bi", "4c", 0, 0.2792, 0.25], ["O", "4c", 0, 0.8924, 0.25], ["F", "8f", 0, 0.3336, 0.5532]], "relaxed_in": "r²SCAN", "before_relaxation": {"source": "a calculated one from the Open Quantum Materials Database", "space_group": "Cmcm", "cell": {"a": 3.498, "b": 11.952, "c": 7.228}, "sites": [["Ag", "4a", 0, 0, 0], ["Bi", "4c", 0, 0.2767, 0.25], ["O", "4c", 0, 0.8945, 0.25], ["F", "8f", 0, 0.3327, 0.5587]]}}, "values": {"formation_energy_eV_per_atom": -1.655, "energy_above_hull_meV_per_atom": 28, "cohesive_energy_eV_per_atom": 3.61, "band_gap_eV": 1.5, "gap_is_direct": false, "least_direct_gap_eV": 1.85, "density_g_per_cm3": 7.98, "volume_Å3_per_atom": 15.44, "magnetic_order": "none", "formation_energy_with_spin_orbit_eV_per_atom": -1.552, "band_gap_with_spin_orbit_eV": 1.28, "least_direct_gap_with_spin_orbit_eV": 1.55, "dimensions_of_bonding": 3, "is_polar": false, "nearest_neighbours_Å": {"Ag–O": 2.23, "Bi–O": 2.23, "Bi–F": 2.3}, "neighbours": {"Ag": "2 O at 2.23 Å (180° apart) and 4 F at 2.70 Å", "Bi": "2 O at 2.23 Å and 6 F (2 at 2.30 and 4 at 2.65 Å)", "O": "2 Bi at 2.23 Å and 2 Ag at 2.23 Å", "F": "3 Bi (1 at 2.30 and 2 at 2.65 Å) and 2 Ag at 2.70 Å"}, "shortest_distances_of_other_pairs_Å": {"Ag–Ag": 3.52, "Bi–Bi": 3.52, "Ag–Bi": 3.67}, "lowest_mixture_of_other_formulas": [{"formula": "Bi7O5F11", "space_group": "C2", "share_of_atoms": 0.489, "formation_energy_eV_per_atom": -2.198, "structure_is_from": "the Materials Project"}, {"formula": "Ag2O", "space_group": "Pn-3m", "share_of_atoms": 0.281, "formation_energy_eV_per_atom": -0.148, "structure_is_from": "the Materials Project"}, {"formula": "AgBi4F13", "space_group": "I-4", "share_of_atoms": 0.23, "formation_energy_eV_per_atom": -2.462, "structure_is_by_analogy": true}], "energy_above_that_mixture_meV_per_atom": 28}, "notes_on_the_results": {"notes": ["Through its 2 O and 4 F, Ag shares edges with 2 Ag and 6 Bi, and corners with 2 Ag (Ag–O–Ag 109°) and 4 Bi. Through its 2 O and 6 F, Bi shares faces with 2 Bi, edges with 6 Ag and 4 Bi, and corners with 4 Ag.", "The strongest bonds, judged by their lengths, form layers, but the longer bonds between those, of which the shortest is Bi–F at 2.65 Å, add up to enough for the network to count as three-dimensional.", "No moments survive from a start with parallel spins.", "The band gap is indirect, from the zone-boundary point k = (0.5, 0.5, 0) to the zone-boundary point k = (0, 1, 0). The least direct gap lies at the zone-boundary point k = (0, 1, 0). Here k is in the reciprocal axes of the conventional cell."]}, "run_times": {"relaxation_and_ground_state": ["The learned potential PET-MAD, first guess at the structure, which DFT may not use (10 atoms): 11 s on 4 vCPUs (AMD EPYC).", "r²SCAN single point, 2 runs (10 atoms): 7 s (48 k-points) and 13 s (80 k-points, spin-polarised) on 4 vCPUs (AMD EPYC).", "r²SCAN relaxation (10 atoms, 80 k-points, 8 steps): 13 s on 4 vCPUs (AMD EPYC).", "r²SCAN relaxation (10 atoms, 270 k-points, 2 steps): 7 s on 16 vCPUs (AMD EPYC).", "r²SCAN single point with band energies, 2 runs (10 atoms, 80 k-points): 10 s (bands at 17 k-points) and 24 s (bands at 99 k-points) on 4 vCPUs (AMD EPYC).", "r²SCAN+SOC single point with band energies (10 atoms, 48 k-points, bands at 12 k-points): 17 s on 4 vCPUs (AMD EPYC).", "r²SCAN+SOC single point with band energies (10 atoms, 48 k-points, with a search for the band edges over many further k-points): 10 s on 16 vCPUs (AMD EPYC).", "Together these used 11 vCPU-minutes."]}}